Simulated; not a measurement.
{"formula": "TlOsBr6", "space_group": "C2/c", "property": "band gap and magnetic moments under pressure", "method": {"name": "r²SCAN+rVV10, from cells of slightly less and more volume with the shape and atoms relaxed, at 0 K", "program": "dft", "known_error": "In our tests of r²SCAN on nine mostly stiff crystals without moments, the gap's dE/d ln V was on average 1.0 eV from the measured one and its dE/dP 7 meV per GPa, though a soft crystal's error per GPa can be many times that, and those tests say nothing of a magnet's slopes."}, "notes": ["The slopes leave out spin–orbit coupling, which can change them.", "The remaining notes are on the crystal's structure and ground state.", "Without a U, the gap in r²SCAN+rVV10 of a compound with moments on an open d shell can be several times too narrow.", "With spin–orbit coupling a gap in r²SCAN+rVV10 is usually too narrow, so it needn't be nearer the real one than the gap without.", "The magnetic orders were compared without spin–orbit coupling, which is strong on Os, and can change which is lowest.", "r²SCAN+rVV10 can choose the wrong magnetic order, or give one to a crystal that really has none."], "caution": "The crystal's structure or ground state is in some doubt; see the notes after the results.", "structure": {"cell": {"a": 10.113, "b": 8.607, "c": 11.22, "beta": 94.82}, "sites": [["Tl", "4e", 0, 0.5146, 0.25], ["Os", "4c", 0.25, 0.25, 0], ["Br", "8f", 0.0262, 0.1737, 0.9194], ["Br", "8f", 0.1882, 0.2066, 0.2066], ["Br", "8f", 0.1834, 0.4745, 0.5072]], "relaxed_in": "r²SCAN+rVV10", "starting_structure": "a calculated one from the Alexandria database"}, "values": {"gap_slope_with_pressure_meV_per_GPa": -173, "gap_slope_with_log_volume_eV": 2.42, "least_direct_gap_slope_with_log_volume_eV": 2.42, "log_moment_slope_with_log_volume": 0.49, "hydrostatic_bulk_modulus_GPa": 14.0}, "ground_state": {"method": "r²SCAN+rVV10", "program": "dft", "energy_above_hull_meV_per_atom": 0, "band_gap_eV": 0.55, "band_gap_with_spin_orbit_eV": 0.41, "magnetic_order": "antiferromagnetic"}, "notes_on_the_results": {"notes": ["With 2% less and more volume (steps of 0.02 in ln V), and the shape and atoms relaxed, in the same magnetic order, the pressure changes by +0.30 and −0.26 GPa, which is a bulk modulus of 14.0 GPa. Each 1% of volume changes a by 0.20%, b by 0.67% and c by 0.11%, and the angles too.", "The r²SCAN+rVV10 gap changes by −48 meV when squeezed and by +48 meV when stretched, so dE/d ln V is 2.42 eV and dE/dP is −173.1 meV per GPa.", "The gap stays direct, so the least direct gap has nearly the same slope.", "The integral of the spin density's size, which is 0.37 μB per atom, changes by −1.02% when squeezed and by +0.95% when stretched, so d ln m/d ln V is 0.49.", "The remaining notes are on the crystal's structure and ground state.", "The ground state's band edges weren't searched for again with spin–orbit coupling, so its gap with that may be too wide."]}, "run_times": {"this_property": ["r²SCAN+rVV10 relaxation in a fixed cell, 9 runs (32 atoms, 48 k-points, spin-polarised): from 24 s to 93 s (both of those: 1 step) on 16 vCPUs, summing to 7.6 min.", "r²SCAN+rVV10 single point with band energies, 3 runs (32 atoms, 48 k-points, bands at 34 k-points, spin-polarised): 32 to 54 s each on 16 vCPUs, summing to 2.2 min.", "Together these used 2.6 vCPU-hours."]}}